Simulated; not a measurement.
{"formula": "Cd(HF2)2", "space_group": "Fddd", "property": "spin–orbit splittings at the band edges", "method": {"name": "r²SCAN with spin–orbit coupling", "program": "dft", "known_error": "In our tests on 11 semiconductors with no atom heavier than tellurium, r²SCAN's split-off energies were typically 5% under the measured ones (in Carrier and Wei, arXiv:cond-mat/0403409), while its gaps are usually too narrow, and its spin splittings have had only one test against measurement (Sakano et al., arXiv:1205.3005)."}, "notes": ["The bands, and so the gap, were made self-consistent with spin–orbit coupling, with no atom moved.", "The crystal has an inversion, which with time reversal keeps every level twofold, so no band's spins are split.", "Coordinates of k are in the reciprocal axes of the conventional cell.", "The remaining notes are on the crystal's structure and ground state.", "The gap of a halide in r²SCAN is typically 25 to 35% too narrow, by our tests."], "structure": {"origin_choice": 2, "cell": {"a": 5.516, "b": 9.991, "c": 10.383}, "sites": [["Cd", "8a", 0.125, 0.125, 0.125], ["H", "16g", 0.125, 0.125, 0.5049], ["F", "32h", 0.0361, 0.3041, 0.9924]], "relaxed_in": "r²SCAN", "starting_structure": "a calculated one, made by putting other elements into a structure from the Materials Project or the Crystallography Open Database and relaxing it with the learned potential PET-OMat"}, "values": {"r²SCAN_gap_without_the_coupling_eV": 5.67, "r²SCAN_gap_with_the_coupling_eV": 5.66, "valence_top_at": "near k = (0, 0, 0.83)", "conduction_bottom_at": "Γ", "valence_spin_splitting_meV": 0, "valence_spin_splitting_coefficient_α_eV_Å": 0, "conduction_spin_splitting_meV": 0, "conduction_spin_splitting_coefficient_α_eV_Å": 0}, "ground_state": {"method": "r²SCAN", "program": "dft", "energy_above_hull_meV_per_atom": 0, "magnetic_order": "none"}, "notes_on_the_results": {"notes": ["Without the coupling, neither edge is a threefold level that lies clear of the other bands, so no split-off energy is given."]}, "run_times": {"this_property": ["r²SCAN+SOC single point with band energies (14 atoms, 4×4×4 k-mesh, with a search for the band edges over many further k-points): 5 s on 16 vCPUs (AMD EPYC)."]}}